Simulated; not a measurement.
{"formula": "Rh4Pt3Zn", "space_group": "C2/m", "property": "Bader charges", "method": {"name": "r²SCAN, with Bader's analysis of the density", "program": "our DFT code", "known_error": "In our tests on over 100 crystals, our DFT code's and VASP's mean charges of an element differed by 0.01 e in the median, and by about 0.3 e at most, in perchlorates, where our DFT code's match a calculation with all the electrons."}, "notes": ["Sites are numbered by element in the order of the structure's list, and are given only where an element's atoms differ by 0.05 e or more.", "A Bader charge is not an oxidation state: in a salt it's usually smaller, and in an alloy it also counts how the atoms share the space.", "Our own script averages the atoms' charges, and gives any maximum of the density on a bond between two like atoms of a non-metal or metalloid to those atoms.", "Electrons between the atoms, as in an electride, count as an atom's unless the density has a maximum there.", "The values leave out spin–orbit coupling."], "structure": {"cell": {"a": 8.581, "b": 3.865, "c": 7.711, "beta": 116.85}, "sites": [["Rh", "4i", 0.249, 0, 0.3772], ["Rh", "4i", 0.2484, 0, 0.8709], ["Pt", "2a", 0, 0, 0], ["Pt", "4i", 0.499, 0, 0.2555], ["Zn", "2c", 0, 0, 0.5]], "relaxed_in": "r²SCAN", "starting_structure": "a calculated one from the Alexandria database"}, "values": {"mean_charges_e": {"Rh": 0.06, "Pt": -0.28, "Zn": 0.62}, "charges_of_unlike_sites_e": {"Rh1": 0.01, "Rh2": 0.1, "Pt1": -0.22, "Pt2": -0.31}, "mean_basin_volumes_Å3": {"Rh": 14.0, "Pt": 16.0, "Zn": 10.1}}, "ground_state": {"method": "r²SCAN", "program": "our DFT code", "energy_above_hull_meV_per_atom": 59, "magnetic_order": "none"}, "run_times": {"this_property": ["Our DFT code, r²SCAN single point with Bader charges (8 atoms, 810 k-points): 9 s on 16 vCPUs (AMD EPYC)."]}}